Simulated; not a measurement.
{"formula": "Y2InGe2", "space_group": "Cmmm", "property": "optical response and colour of a metal", "method": {"name": "r²SCAN", "program": "dft", "known_error": "In our tests on 21 metals, its reflectance near 633 nm missed the measured one by 4 percentage points in the median, but by 19 to 28 in copper, TiN and AuAl₂, and in an earlier test by 38 in VN."}, "notes": ["The spectrum is that of independent particles, without local fields or spin–orbit coupling. The free electrons' damping isn't calculated, but taken as 0.1 eV. The transitions between bands are smeared by 0.1 eV, and their lifetimes, which would smooth peaks and dips, are left out.", "A reflectance is a flat surface's at normal incidence, and the colour is that of its mirror reflection in daylight. They and ε are means over polarisations. The film is free-standing and has that mean ε, and the sunlight is AM1.5G. The sphere is far smaller than the wavelength, and a value for a range is a mean over photon energy. The dip is the lowest clear local minimum from 390 to 750 nm, and its place is only rough.", "The lowest plasmon is taken as the first energy at which ε₁ rises through zero with an ε₂ under 2, or under 5 if that zero is sharp. The strongest peak of energy loss can lie far higher. Over 8 eV ε₁ often grazes zero, so the plasmon can be many eV wide, and another zero could have counted. Its energy hasn't been tested against measurement."], "caution": "The crystal's structure or ground state is in some doubt; see the notes after the results.", "structure": {"cell": {"a": 3.867, "b": 14.712, "c": 4.121}, "sites": [["Y", "4i", 0, 0.1361, 0], ["In", "2c", 0.5, 0, 0.5], ["Ge", "4j", 0, 0.3054, 0.5]], "relaxed_in": "r²SCAN", "starting_structure": "a calculated one from the Alexandria database"}, "values": {"unscreened_plasma_energy_of_free_electrons_eV": 3.8, "least_unscreened_plasma_energy_over_polarisations_eV": 3.5, "polarisation_of_plasmon_and_onset": "along a", "lowest_plasmon_eV": 13.84, "interband_onset_eV": null, "reflectance_percent": {"450 nm": 51, "550 nm": 58, "633 nm": 60, "650 nm": 60}, "permittivity_at_633_nm": {"ε1": -2.2, "ε2": 26}, "dip_in_reflectance": {"wavelength_nm": 420, "reflectance_percent": 49}, "interband_ε2": {"0.5 eV": 54, "0.75 eV": 37, "1 eV": 32, "1.25 eV": 28, "1.5 eV": 27, "2 eV": 25, "3 eV": 16, "5 eV": 7.5}, "plasmonic_quality_−ε1/ε2_at_633_nm": 0.08, "colour_CIELAB": {"L*": 80, "a*": 1, "b*": 6, "C*": 6}, "sunlight_absorbed_by_an_opaque_piece_percent": 41, "daylight_through_a_10_nm_film_percent": 21, "width_of_hyperbolic_range_eV": 0.0, "absorption_of_a_small_sphere_in_water_um2_per_um3": {"400 to 700 nm": 16, "700 to 1350 nm": 4.6}, "mean_interband_ε2_from_800_to_2500_nm": 34}, "ground_state": {"method": "r²SCAN", "program": "dft", "energy_above_hull_meV_per_atom": 77, "magnetic_order": "none"}, "notes_on_the_results": {"notes": ["The free electrons' plasma energy is 3.80 eV (4.2 along a, 3.5 along b and 3.6 along c). The plasmon is given for light polarised along a, where the crystal conducts best. That polarisation's ε₁ first rises through zero at 1.46 eV, but with an ε₂ of 25 that is too damped to count as a plasmon. The lowest zero that is sharp, or has little loss, is the plasmon at 13.84 eV.", "For light polarised along a, the ε₂ of the transitions between bands is already over 1 at 0.3 eV, the lowest energy that is looked at, so no onset is given. A clear window, in which it stays under 1 just above the plasmon, is looked for only where the plasmon lies under 5 eV.", "At 633 nm, by axis, ε is −3.7 + 23i along a, 4.1 + 36i along b and −6.9 + 19i along c. Depending on the polarisation, it reflects 59% along a, 61% along b and 61% along c, a contrast of 2 points.", "The absorption of a small sphere of it in water has no strong, clear peak between 0.5 and 5 eV, but rises to 70 μm² per μm³ by 5 eV. The sphere's plasmon needs ε₁ near −3.5 and a small ε₂.", "From 2.55 eV to 4.99 eV, ε₁ is negative for one polarisation and positive for another, and that is the widest of several such stretches. But to count as hyperbolic it has to be larger in size than ε₂ in both, and no such range is 0.05 eV wide. Within that stretch it comes nearest at 3.08 eV, where ε is −0.07 + 16i along a, −8.6 + 22i along b and 1.8 + 9.1i along c.", "The remaining notes are on the crystal's structure and ground state.", "The crystal lies 77 meV per atom above another structure of this formula, one from the Materials Project in space group P4/mbm."]}, "run_times": {"this_property": ["r²SCAN single point with independent-particle optics (5 atoms, 540 k-points, 270-point k-mesh for the optics, 77 bands, k·p interpolation between the k-points): 46 s on 4 vCPUs (Intel Xeon)."]}}